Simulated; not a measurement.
{"formula": "AuAsO4", "space_group": "C2/c", "property": "point defect", "of": {"defect": "C on O's site", "site": ["O", "8f", 0.0212, 0.2291, 0.0743]}, "method": {"name": "r²SCAN supercell at one k-point, searched from several starting structures in PBEsol, corrected for its size, and set against HSE06's band edges", "program": "VASP 6.6.1, with our DFT code for the band edges and the permittivity, and pydefect 0.10.1 for the correction", "known_error": "Twenty-four acceptors' levels were 0.26 eV from measured ones on average, and mostly too deep; formation energies were 0.5 eV off for Schottky and Frenkel pairs, nearly all in halides, and a like calculation of neutral oxygen vacancies was 0.8 eV off."}, "notes": ["The remaining notes are on the crystal's structure and ground state.", "In our tests on compounds of Rh, Ir, Pd, Pt or Au with oxygen or a halogen, the gap in r²SCAN was typically 30 to 50% narrower than HSE06's, which may itself be too wide."], "caution": "Some of these results are doubtful; see the notes after them.", "structure": {"cell": {"a": 8.031, "b": 5.879, "c": 7.849, "beta": 96.33}, "sites": [["Au", "4c", 0.25, 0.25, 0], ["As", "4e", 0, 0.0658, 0.25], ["O", "8f", 0.0212, 0.2291, 0.0743], ["O", "8f", 0.1808, 0.0861, 0.7826]], "relaxed_in": "r²SCAN", "starting_structure": "a calculated one from the Materials Project"}, "values": {"host_band_gap_eV": 3.72, "stable_charges": [2, 0], "further_charges_may_be_stable": true, "transition_levels": [{"charges": "+2/0", "above_valence_band_eV": 0.76, "below_conduction_band_eV": 2.95}], "formation_energy_with_fermi_level_at_valence_band_top_eV": {"+2": 3.98, "+1": 4.76, "0": 5.5}, "formation_energy_with_fermi_level_in_mid_gap_eV": 5.5, "growth_for_these_energies": {"chemical_potentials_from_elements_at_0_K_eV": {"C": -3.25, "O": -0.42}, "in_equilibrium_with": ["elemental Au", "solid As₂O₅ from the Materials Project", "solid CO₂ from the Materials Project"]}}, "ground_state": {"method": "r²SCAN", "program": "our DFT code", "energy_above_hull_meV_per_atom": 0, "magnetic_order": "none"}, "notes_on_the_results": {"notes": ["Charges from +2 to −2 were calculated, in a supercell of 48 atoms whose images lie 9.8 Å apart. There, at one mean-value k-point, away from Γ, VASP relaxed 16 defect structures with PBEsol, and then, with r²SCAN, the best at each charge that the defect held. A relaxation stops, often at its first step in the second functional, once it is predicted to gain under 4 meV more in the first or 8 meV in the second, and that gain is counted. One that runs out of steps may have up to 50 meV left. The size correction (after Kumagai and Oba) uses a static permittivity of 5.1 to 6.9 by axis. Of two sites it is on the one that is lowest at a charge of −2, by 0.49 eV in PBEsol. Its other charges were started only there, and on another site its levels may differ.", "Aligned by the mean electrostatic potential, HSE06's valence-band top lies 0.89 eV below r²SCAN's, and its conduction-band bottom 0.52 eV above r²SCAN's, whose gap is 2.31 eV with the supercell's settings. These values leave out spin–orbit coupling, which widens the ground state's gap by 0.02 eV. Unless it is said below, a deep level stays put while those edges move, so its depth changes by that edge's shift.", "The level (+2/0) takes more than one electron at once, but there the charge +1 lies 0.02 eV higher, so near that a negative U isn't shown.", "At a charge of −2, it has 1 O at 1.14 Å and 1 Au at 1.83 Å, where O had 1 As at 1.70 Å and 1 Au at 1.99 Å (of which 1 As is now 2.91 Å away), and lies 1.5 Å off the site, and one O atom has moved 2.4 Å off its site. At a charge of 0, it has 1 O at 1.17 Å and 1 Au at 1.98 Å, where O had 1 As at 1.70 Å and 1 Au at 1.99 Å (of which 1 As is now 2.07 Å away), and lies 0.9 Å off the site, and one O atom has moved 2.4 Å off its site. At a charge of +2, it has 1 O at 1.25 Å and 1 Au at 1.97 Å, where O had 1 As at 1.70 Å and 1 Au at 1.99 Å (of which 1 As is now 1.99 Å away), and lies 1.0 Å off the site, and one As atom has moved 1.1 Å away from the defect's site.", "By these energies the crystal can't form from O₂ at 1000 K and 1 bar (−1.10 eV for O), so the growth that needs the least of that gas is taken, whether or not it is the best.", "The following capture's numbers are only for information, and aren't settled, since the energy of one of its two charges isn't. At a charge of −2 the defect can capture a hole from the valence-band top, which frees 2.92 eV. The atoms then move, by 6.0 amu^½ Å in mass-weighted distance, and give 0.55 eV to phonons, so the emission peaks at 2.37 eV. Of that relaxation, 0.19 eV is the correction for the cell's size, mostly for the ions' polarisation beyond it. The motion and its forces are only those within the cell. By the forces that set off that motion, the phonons' mean energy is 41 meV, and so the Huang–Rhys factor is 14. That makes the band 0.35 eV wide at half its height in the cold, and 0.43 eV at 300 K. The two states' parabolas cross 2.5 eV up, which is the classical barrier to capture without light. Any error in HSE06's gap passes into these energies. This capture is at the level (−1/−2), 2.92 eV above the valence-band top and 0.80 eV below the conduction-band bottom. That isn't among the levels above, since the state at a charge of −1 misses being stable by 0.25 eV where it comes nearest. In that state, with one unpaired electron and 69% of the atoms' spin on one Au, two O and one As, it has 1 O at 1.13 Å and 1 Au at 1.85 Å, where O had 1 As at 1.70 Å and 1 Au at 1.99 Å (of which 1 As is now 2.87 Å away), and lies 1.6 Å off the site, and one O atom has moved 2.4 Å off its site.", "At a charge of +2 at least one starting structure didn't settle, or rearranged the whole cell, and is left out. Not every starting structure settled in the search for a distortion that traps a hole at a charge of −2, so a lower state at a charge of −1 may have been missed.", "At a charge of −2, but for the move of the conduction-band bottom to HSE06's, electrons are bound hardly more deeply than in the perfect crystal, if at all, and may lie on the host. So that charge isn't counted. Whether a charge more negative than 0 is stable isn't known, since that turns on an energy that this method can't give.", "These numbers aren't settled, and are only for information. With the Fermi level at the valence-band top, the formation energy came out at 8.93 eV at a charge of −1 and 11.85 eV at −2. Counted from the valence-band top, the runs put the level (0/−2) at 3.17 eV.", "The level (+2/0) lies inside r²SCAN's own valence band, and would leave the gap if it moved with that edge to HSE06's. Only the nearest neighbours are listed, so longer bonds may be left out. HSE06 often makes so wide a gap too narrow, by a few tenths of an eV or, in the widest, by over 2 eV, so levels may lie further from one edge or both than is given, and one just inside the true gap may be missed. The edges' error also passes into the formation energies of charged states, and of those with a shallow or localised carrier."]}, "run_times": {"this_property": ["Our DFT code, r²SCAN single point (12 atoms, 48 k-points): 9 s on 4 vCPUs (AMD EPYC).", "Our DFT code, HSE06 single point with band energies (12 atoms, 48 k-points, bands at 3 k-points): 54 s on 16 vCPUs (AMD EPYC).", "Our DFT code, r²SCAN single point with band energies (12 atoms, 108 k-points, bands at 4 k-points): 12 s on 4 vCPUs (AMD EPYC).", "Our DFT code, r²SCAN DFPT Γ-point phonons, permittivity and Born charges with their ground state (12 atoms, 96 k-points, further k-points of its own for the field's response): 31 s on 16 vCPUs (AMD EPYC).", "pydefect, finite-size charge corrections, 25 runs: 2 to 3 s each on 4 vCPUs (AMD EPYC), summing to 63 s.", "Its runs, timed or not, include those on the perfect crystal, and any on an element, but not those behind its hull of competing phases."]}}